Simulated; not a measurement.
{"formula": "PbTi(PO4)2", "space_group": "C2/c", "property": "Seebeck coefficient against doping and temperature", "of": {"carriers": "holes"}, "method": {"name": "Boltzmann equation at a constant relaxation time, on HSE06's bands with spin–orbit coupling, as our own script fitted them to its levels and r²SCAN's", "program": "The DFT code and BoltzTraP2 26.3.1", "known_error": "In our only tests with gaps over 1 eV in r²SCAN, on three oxides and TiCoSb, whose gaps reach 2.2 eV, it fell short of all 14 measured coefficients, typically by a third."}, "notes": ["BoltzTraP2 interpolated the bands from 195 k-points that symmetry leaves distinct, and misses further points near the edges by about 2 meV.", "Each mass is that of one parabolic band with as many holes and the same conductivity or Seebeck coefficient.", "The values without an axis are for grains of all orientations side by side. In so low a symmetry the axes are the conductivity's principal ones, which are found anew at each doping and temperature.", "While one sign of carrier conducts, the coefficient depends on how the relaxation time changes with energy, and not on its length. The second set of values has scattering in proportion to the density of states, which in doped crystals missed measurements by more, nearly always falling short, and sometimes had the wrong sign.", "Doping only moves the Fermi level in the static crystal's bands, which is crude at 10²¹ per cm³. Phonon drag and polarons are left out, and whether the crystal can be so doped or so heated isn't calculated.", "The remaining notes are on the crystal's structure and ground state.", "In a wide-gap oxide of Ti, V, Nb, Ta, Mo or W, the gap in r²SCAN is typically 0 to 15% below the measured edge of absorption, by our tests."], "caution": "Some of these results are doubtful; see the notes after them.", "structure": {"cell": {"a": 16.72, "b": 5.18, "c": 8.249, "beta": 116.22}, "sites": [["Pb", "4e", 0, 0.662, 0.25], ["Ti", "4c", 0.25, 0.25, 0], ["P", "8f", 0.1441, 0.2374, 0.2585], ["O", "8f", 0.0505, 0.2923, 0.1137], ["O", "8f", 0.1478, 0.0247, 0.8511], ["O", "8f", 0.169, 0.4551, 0.4025], ["O", "8f", 0.2142, 0.2313, 0.1865]], "relaxed_in": "r²SCAN", "starting_structure": "a calculated one from the Materials Project"}, "values": {"net_doping_per_cm3": [1e+18, 1e+19, 1e+20, 1e+21], "seebeck_coefficient_microvolt_per_K": {"300 K": [743, 545, 346, 148], "600 K": [778, 580, 381, 177], "900 K": [796, 598, 399, 196]}, "seebeck_coefficient_with_scattering_by_density_of_states_microvolt_per_K": {"300 K": [740, 542, 346, 165], "600 K": [801, 603, 404, 204], "900 K": [820, 622, 423, 221]}, "seebeck_coefficient_by_axis_microvolt_per_K": {"best conducting": {"300 K": [757, 558, 360, 160], "600 K": [786, 587, 388, 182], "900 K": [798, 600, 401, 196]}, "second": {"300 K": [705, 506, 307, 105], "600 K": [781, 583, 384, 182], "900 K": [805, 607, 408, 207]}, "third": {"300 K": [740, 542, 343, 143], "600 K": [744, 545, 346, 143], "900 K": [773, 575, 376, 177]}}, "conductivity_over_relaxation_time_1e18_per_ohm_m_s": {"300 K": [0.0062, 0.062, 0.62, 6.0], "600 K": [0.0055, 0.055, 0.55, 5.3], "900 K": [0.0049, 0.049, 0.49, 4.7]}, "conductivity_over_relaxation_time_by_axis_1e18_per_ohm_m_s": {"best conducting": {"300 K": [0.012, 0.12, 1.2, 12], "600 K": [0.011, 0.11, 1.1, 11], "900 K": [0.01, 0.1, 1.0, 9.9]}, "second": {"300 K": [0.0039, 0.039, 0.39, 3.1], "600 K": [0.0026, 0.026, 0.26, 2.5], "900 K": [0.0024, 0.024, 0.24, 2.3]}, "third": {"300 K": [0.003, 0.03, 0.3, 2.8], "600 K": [0.0026, 0.026, 0.25, 2.2], "900 K": [0.002, 0.02, 0.2, 1.7]}}, "fermi_level_below_the_valence_band_top_eV": {"300 K": [-0.17, -0.11, -0.05, 0.03], "600 K": [-0.37, -0.26, -0.13, 0.0], "900 K": [-0.59, -0.41, -0.23, -0.04]}, "conductivity_mass_in_electron_masses": {"300 K": [4.6, 4.6, 4.6, 4.7], "600 K": [5.1, 5.1, 5.1, 5.4], "900 K": [5.7, 5.7, 5.8, 6.0]}, "seebeck_mass_in_electron_masses": {"300 K": [6.9, 6.9, 6.8, 6.0], "600 K": [4.5, 4.5, 4.5, 3.9], "900 K": [3.5, 3.5, 3.4, 3.1]}, "highest_power_factor_over_relaxation_time_1e10_W_per_m_K2_s": {"300 K": 13, "600 K": 17, "900 K": 18}, "doping_at_that_power_factor_per_cm3": {"300 K": 7e+20, "600 K": 9e+20, "900 K": 1e+21}, "seebeck_coefficient_at_that_power_factor_microvolt_per_K": {"300 K": 178, "600 K": 191, "900 K": 196}, "gap_of_these_bands_eV": 4.22}, "ground_state": {"method": "r²SCAN", "program": "dft", "energy_above_hull_meV_per_atom": 0, "magnetic_order": "none"}, "notes_on_the_results": {"notes": ["The bands are r²SCAN's, corrected by a fit to HSE06's own levels at 37 k-points. Near the edges the fit misses a point that is left out of it by about 5 meV, on average.", "The bands have a gap of 4.22 eV, against a gap of 3.07 eV in r²SCAN with spin–orbit coupling.", "Within 0.3 eV of their top, the valence bands have maxima at the zone-boundary point k = (0.5, 0.5, 0) (one valley) and at the zone-boundary point k = (1, 0, 0) (one valley, 0.01 eV lower). Here k is in the reciprocal axes of the conventional cell. Valleys with a barrier of under 15 meV between them count as one.", "The highest power factor is sought among the dopings of 10¹⁷ to 10²¹ per cm³ that give the coefficient the carriers' own sign, and leave the Fermi level within 0.5 eV of the gap. At 900 K it is still rising at one of those limits."]}, "run_times": {"this_property": ["r²SCAN+SOC single point with band energies, 6 runs (24 atoms, 36 k-points): from 16 s (bands at 7 k-points) to 49 s (bands at 71 k-points) on 16 vCPUs (AMD EPYC), summing to 3.3 min.", "Gaussian-process model of a hybrid's correction to the bands, 3 runs: 2 to 3 s each on 4 vCPUs (AMD EPYC), summing to 7 s.", "HSE06+SOC single point with band energies, 3 runs (24 atoms, 16 k-points, light settings): from 92 s (bands at 9 k-points) to 1.7 min (bands at 12 k-points) on 32 vCPUs, summing to 4.8 min.", "BoltzTraP2, band interpolation and Boltzmann transport (24 atoms, 17 bands, 195 irreducible k-points): 9 s on 4 vCPUs (AMD EPYC).", "BoltzTraP2, band interpolation and search for valleys (24 atoms, 17 bands, 195 irreducible k-points): 4 s on 4 vCPUs (AMD EPYC).", "Together these used 3.5 vCPU-hours."]}}